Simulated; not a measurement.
{"formula": "PrRu4P12", "space_group": "Im-3", "property": "the elastic constants, and the bulk, shear and Young's moduli", "method": {"name": "small strains, starting from the crystal as relaxed in LAK", "program": "VASP 6.6.1", "run_in": "LAK", "as_run": ["VASP strained the relaxed crystal, in LAK."], "in_general": "The cell is strained slightly along each independent direction, its atoms are relaxed, and the elastic constants are read from the stresses, in the ground state's own method and magnetic order. The moduli are Hill's means for a dense polycrystal at 0 K. They say how a perfect crystal gives at first, and nothing of when it yields or breaks. Our DFT code, VASP or ABINIT gives the forces and stresses, and our own scripts fit the constants to them. Outside our DFT code they also relax the atoms, and they correct VASP's stress for its cutoff.", "caveats": ["Our PAW files hold the 4f electrons of Pr in the core, as those of a trivalent ion, so its 4f moments and levels are left out unless a method treats that shell by name."]}, "notes": ["VASP strained the relaxed crystal, in LAK."], "values": {"bulk_modulus_in_GPa": 157, "shear_modulus_in_GPa": 106, "Young's_modulus_in_GPa": 260}, "structure": {"cell": {"a": 8.136}, "sites": [["Pr", "2a", 0, 0, 0], ["Ru", "8c", 0.25, 0.25, 0.25], ["P", "24g", 0, 0.141, 0.3597]], "relaxed_in": "LAK", "starting_structure": "a calculated one from the Materials Project"}, "notes_on_the_results": {"notes": ["Elastic constants in GPa (atoms relaxed under strains of about 2%): C₁₁ = 289, C₁₂ = 90.6, C₄₄ = 111.", "A polycrystal, by Hill's mean: bulk modulus 157 GPa, shear modulus 106 GPa, Young's modulus 260 GPa, Poisson's ratio 0.22."]}, "run_times": {"this_calculation": ["The learned potential PET-OMat, finite-difference Hessian to precondition DFT's relaxation, 2 runs (17 atoms): 15 to 16 s each on 4 vCPUs (AMD EPYC).", "VASP, LAK relaxation in a fixed cell for the elastic constants, 2 runs (17 atoms, 8×8×8 k-mesh): 17 min (3 steps) and 18 min (4 steps) on 32 vCPUs (AMD EPYC).", "Together these used 19 vCPU-hours."]}}